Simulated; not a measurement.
{"formula": "CuMnO2", "space_group": "C2/m", "property": "relaxed structure and ground state", "method": {"name": "BEEF-vdW", "program": "VASP 6.6.1", "in_general": "The crystal is relaxed with density functional theory in VASP, a plane-wave PAW code, using BEEF-vdW, a nonlocal van der Waals functional that was trained on molecules, solids and surfaces, with spin. DFT starts from a learned potential's guess (PET-MAD or PET-OMat) where that lies near the starting structure, and from the starting structure too where the guess goes far. A few collinear magnetic orders are tried wherever a moment survives, and the relaxation keeps the starting symmetry unless such an order lowers it. All this is at 0 K, for perfectly ordered crystals, without zero-point energy, spin–orbit coupling or a Hubbard U. VASP gives the energies, forces and stresses, and our own optimiser moves the atoms and the cell, with the stress corrected for the finite cutoff."}, "values": {"volume_Å3_per_atom": 12.19, "density_g_per_cm3": 5.13, "formation_energy_eV_per_atom": -1.295, "band_gap_eV": 0.74, "least_direct_gap_eV": 0.99, "magnetic_order": "antiferromagnetic", "net_spin_moment_μB_per_formula_unit": 0.0, "largest_atomic_spin_moment_μB": 3.22}, "structure": {"cell": {"a": 5.795, "b": 2.911, "c": 5.945, "beta": 103.55}, "sites": [["Cu", "2a", 0, 0, 0], ["Mn", "2d", 0, 0.5, 0.5], ["O", "4i", 0.0902, 0, 0.321]], "relaxed_in": "BEEF-vdW", "starting_structure": "a calculated one from the Materials Project", "before_relaxation": {"space_group": "C2/m", "cell": {"a": 5.575, "b": 2.893, "c": 5.875, "beta": 103.97}, "sites": [["Cu", "2a", 0, 0, 0], ["Mn", "2d", 0, 0.5, 0.5], ["O", "4i", 0.095, 0, 0.32]]}}, "notes_on_the_results": {"notes": ["Relaxed CuMnO₂: space group C2/m, 4 atoms in the primitive cell, 12.19 Å³ per atom, 5.13 g/cm³", "Neighbours: Cu has 2 O at 1.86 Å (180° apart) and 2 Cu at 2.91 Å. Mn has 6 O (4 at 1.95 and 2 at 2.36 Å) [MnO₆ octahedron, uneven bonds, angles 83 to 97°]. O has 1 Cu at 1.86 Å and 3 Mn (2 at 1.95 and 1 at 2.36 Å). The shortest Mn–Mn distance is 2.91 Å and Cu–Mn 3.31 Å.", "The strongest bonds, judged by their lengths, form a three-dimensional network, which would be layers without the Mn–O bonds of 2.36 Å or more.", "Formation energy: −1.295 eV per atom, from fcc Cu (space group Fm-3m), α-Mn (space group I-43m, taken as ferrimagnetic, unlike the real metal) and O₂ molecules.", "Magnetism: antiferromagnetic, with no net moment. Spins are opposed in all of the Mn–Mn pairs at 2.91 Å and in half at 3.24 Å. The spins form alternating (110) layers, 2.6 Å apart. The moments within atomic spheres, whose radii are about 0.4 of each atom's shortest bond and so grow with it, are Mn ±3.22, O ±0.03 μB.", "This is the lowest state found from nine collinear starts. On the structure relaxed from parallel spins, rougher runs with fewer k-points give the states these energies in meV per Mn, by the share of Mn–Mn pairs that are opposed: this order (all at 2.93 Å, half at 3.25 Å, all at 5.79 Å and none at 5.94 Å), −59; all at 2.93 Å, half at 3.25 Å, none at 5.79 Å and none at 5.94 Å, −58; all at 2.93 Å, half at 3.25 Å, all at 5.79 Å and all at 5.94 Å, −57; half at 2.93 Å, 1/4 at 3.25 Å, half at 5.79 Å and none at 5.94 Å, −30; parallel, 0. With each relaxed and with the full k-points, this state lies 63 meV per Mn below parallel spins. The list leaves out further states, from −14.3 up.", "This order strains the crystal by up to 0.3%, which is averaged out in the structure above.", "Band gap (BEEF-vdW): 0.74 eV, indirect. The least direct gap is 0.99 eV. That is in the zone of the magnetic cell, which is twice as large as the crystal's primitive cell and folds its bands."]}, "run_times": {"this_calculation": ["VASP, BEEF-vdW single point, 13 runs (spin-polarised): from 17 s (4 atoms, 108 k-points, light settings) to 3.7 min (8 atoms, 216 k-points) on 16 vCPUs, summing to 15 min.", "VASP, BEEF-vdW single point, 3 runs (16 atoms, spin-polarised, light settings): from 83 s (48 k-points) to 2.2 min (64 k-points) on 32 vCPUs, summing to 5.5 min.", "The learned potential PET-OMat, finite-difference Hessian to precondition DFT's relaxation, 2 runs: 9 s (4 atoms) and 10 s (8 atoms) on 4 vCPUs (AMD EPYC).", "VASP, BEEF-vdW relaxation, 2 runs (spin-polarised): 3.9 min (8 atoms, 112 k-points, 3 steps) and 5.8 min (4 atoms, 400 k-points, 4 steps) on 16 vCPUs.", "VASP, BEEF-vdW single point with band energies (8 atoms, 216 k-points, bands at 728 k-points, spin-polarised): 12 min on 16 vCPUs (AMD EPYC).", "Together these used 13 vCPU-hours."]}}